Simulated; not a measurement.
{"formula": "Fe4Co", "space_group": "I4/m", "property": "orbital make-up of the electronic states", "method": {"name": "r²SCAN, with Löwdin's projections of the states", "program": "our DFT code", "known_error": "In our tests on 61 crystals, our DFT code and VASP agreed within 0.05 eV on a centre and 1 point on a share nine times in ten, but another choice of orbitals often changes a share by 10 to 60% of itself, and typically moves a centre by 0.1 eV, or by 0.3 for an early metal's d and 0.7 for a metal's p."}, "notes": ["Our DFT code projects the states on free atoms' orbitals, made orthogonal by Löwdin's method, and our own script averages over energy, so counts and shares are approximate.", "A shell's centre is the mean energy of the middle 80% of its filled states, over all its element's atoms, and its marks are the means around their 10% and 90% points. Its count includes its share of the bonds, so a formally empty shell has one too.", "Energies are from the Fermi level, and states are counted down to −12 eV. A shell may have gaps between its marks, so its centre is a mean and needn't be a level. Weight in a distant band can pull a mark far out, and the centre too.", "Densities of states are of both spins, and are converged to about 5%, except beside narrow peaks and in dips. Those at the Fermi level are averaged over about 0.1 eV, so beside a steep edge they take in its tail.", "The rest of the states lies in shells that aren't named, such as most elements' outer s, or in no orbital, as between the atoms. Most metals' empty p shells aren't projected on, so their neighbours' counts and shares take in part of that weight.", "The remaining notes are on the crystal's structure and ground state.", "r²SCAN can give a metal moments that are too large, or that the real one lacks, and can choose the wrong order."], "structure": {"cell": {"a": 6.385, "c": 2.831}, "sites": [["Fe", "8h", 0.2039, 0.4029, 0], ["Co", "2a", 0, 0, 0]], "relaxed_in": "r²SCAN", "starting_structure": "a calculated one from the Alexandria database"}, "values": {"filled_shells": {"Fe 3d": {"electrons_per_atom": 6.8, "centre_eV": -2.5, "lower_mark_eV": -4.6, "upper_mark_eV": -0.8}, "Co 3d": {"electrons_per_atom": 7.8, "centre_eV": -2.59, "lower_mark_eV": -4.6, "upper_mark_eV": -1.2}}, "states_at_the_fermi_level_per_eV_per_atom": 0.46, "mean_states_per_eV_per_atom_in_ranges_from_the_fermi_level": {"−1.5 to 0 eV": 1.23, "−0.3 to 0 eV": 0.61, "0 to 0.3 eV": 0.36, "0 to 1.5 eV": 0.51}, "shares_at_the_fermi_level_percent": {"Fe 3d": 77, "Co 3d": 7, "the rest": 15}, "states_at_the_fermi_level_per_eV_per_atom_of_its_element": {"Fe 3d": 0.44, "Co 3d": 0.17}}, "ground_state": {"method": "r²SCAN", "program": "our DFT code", "energy_above_hull_meV_per_atom": 0, "magnetic_order": "ferromagnetic"}, "notes_on_the_results": {"notes": ["Within 1.5 eV of the Fermi level the density of states, per eV and atom and averaged over about 0.1 eV, is highest (1.97) at the lower end of that range. Within 1.5 eV of the Fermi level it is lowest (0.32) at +0.35 eV."]}, "run_times": {"this_property": ["Our DFT code, r²SCAN single point with density of states (5 atoms, 14×14×14 k-mesh, 25×25×25 k-mesh for the density of states, spin-polarised): 80 s on 16 vCPUs (AMD EPYC)."]}}